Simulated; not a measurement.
{"formula": "Ra2LuReO6", "space_group": "Fm-3m", "property": "relaxed structure and formation energy", "method": {"name": "r²SCAN", "program": "dft", "known_error": "On oxides and halides in our tests, it missed measured formation enthalpies by 0.07 eV per atom and volumes by 1% on average."}, "notes": ["A learned potential took the relaxation's first steps, and DFT finished it. No distortion of lower symmetry was looked for, except any that an order of spins or orbitals brings, so the crystal may be unstable against one.", "The values with spin–orbit coupling rest on a further run, with no atom moved and the spins started along c. All the others leave it out.", "The hull is built from a list of measured and predicted phases of these elements, in the same method. Most of those were relaxed by a learned potential and then loosely by DFT, which in a few left the potential's cell as it was.", "In our tests the cohesive energies of 22 transition metals missed by 0.4 eV per atom on average, and a compound carries its elements' errors in proportion.", "The states at the Fermi level are averaged over about 0.1 eV.", "The formation energy is relative to bcc Ra, hcp Lu (ferromagnetic in r²SCAN, unlike the real metal; the moments lower that metal by about 25 meV per Lu atom), hcp Re and O₂ molecules.", "Our list of phases has no other structure of this formula, so none was compared.", "Nearly all the compounds of Ra from which the hull is built are copies of like elements' compounds, so a missing competing phase is likelier than usual.", "Radium has no stable isotope, so this crystal is radioactive.", "Without a U, r²SCAN can turn an insulating oxide or halide with moments into a metal.", "The magnetic orders were compared without spin–orbit coupling, which is strong on Re, and can change which is lowest.", "r²SCAN can give a metal moments that are too large, or that the real one lacks, and can choose the wrong order."], "caution": "Some of these results are doubtful; see the notes after them.", "structure": {"cell": {"a": 8.401}, "sites": [["Ra", "8c", 0.25, 0.25, 0.25], ["Lu", "4a", 0, 0, 0], ["Re", "4b", 0.5, 0.5, 0.5], ["O", "24e", 0.2639, 0, 0]], "relaxed_in": "r²SCAN", "before_relaxation": {"source": "a guess, made by putting other elements into another crystal's structure, with its cell estimated from like compounds, by learned potentials and a fit to DFT's volumes", "space_group": "Fm-3m", "cell": {"a": 8.403}, "sites": [["Ra", "8c", 0.25, 0.25, 0.25], ["Lu", "4a", 0, 0, 0], ["Re", "4b", 0.5, 0.5, 0.5], ["O", "24e", 0.2627, 0, 0]]}}, "values": {"formation_energy_eV_per_atom": -2.852, "energy_above_hull_meV_per_atom": 0, "cohesive_energy_eV_per_atom": 6.04, "band_gap_eV": 0.0, "states_at_fermi_level_per_eV_per_atom": 0.43, "unenhanced_sommerfeld_coefficient_mJ_per_K2_per_mol_of_atoms": 1.02, "density_g_per_cm3": 10.19, "volume_Å3_per_atom": 14.82, "magnetic_order": "antiferromagnetic", "kind_of_order_is_decided_in_this_method": false, "net_moment_μB_per_formula_unit": 0.0, "formation_energy_with_spin_orbit_eV_per_atom": -2.846, "band_gap_with_spin_orbit_eV": 0.0, "dimensions_of_bonding": 3, "is_polar": false, "nearest_neighbours_Å": {"Re–O": 1.98, "Lu–O": 2.22, "Ra–O": 2.97}, "neighbours": {"Ra": "12 O at 2.97 Å [RaO₁₂ cuboctahedron]", "Lu": "6 O at 2.22 Å [LuO₆ octahedron]", "Re": "6 O at 1.98 Å [ReO₆ octahedron]", "O": "1 Re at 1.98 Å, 1 Lu at 2.22 Å and 4 Ra at 2.97 Å"}, "shortest_distances_of_other_pairs_Å": {"Ra–Lu": 3.64, "Ra–Re": 3.64}, "lowest_mixture_of_other_formulas": [{"formula": "Ra2ReO5", "space_group": "Pnma", "share_of_atoms": 0.667, "formation_energy_eV_per_atom": -2.497, "structure_is_by_analogy": true}, {"formula": "Ra3Lu4O9", "space_group": "R-3", "share_of_atoms": 0.178, "formation_energy_eV_per_atom": -3.423, "structure_is_by_analogy": true}, {"formula": "Lu2O3", "space_group": "Ia-3", "share_of_atoms": 0.139, "formation_energy_eV_per_atom": -3.86, "structure_is_from": "the Materials Project"}, {"formula": "Re", "share_of_atoms": 0.017}], "energy_above_that_mixture_meV_per_atom": -43}, "notes_on_the_results": {"notes": ["Through its 12 O, Ra shares faces with 6 Ra, 4 Lu and 4 Re, and corners with 12 Ra. Through its 6 O, Lu shares faces with 8 Ra, and corners with 6 Re. Through its 6 O, Re shares faces with 8 Ra, and corners with 6 Lu.", "The relaxed crystal is itself among the listed phases, one built by analogy with a form of Ba₂ErReO₆.", "The magnetic order is undecided, since the lowest states are too close to rank with confidence.", "The Re ions lie on a symmetry axis and, by a rough count from the net moment, may have their d level partly filled. Uniform strains that split it led to no clearly lower state, but no run started from a Jahn–Teller distortion that alternates from ion to ion. So r²SCAN could have missed a gap that needs such a distortion, or an order of the orbitals or charges.", "In its magnetic order, a distortion strains the crystal by up to 0.8% and shifts atoms by up to 0.02 Å, which is averaged out in the structure that is given. Before that averaging, Re has 6 O (4 at 1.96 and 2 at 2.02 Å)."]}, "run_times": {"relaxation_and_ground_state": ["The learned potential PET-MAD, first guess at the structure, which DFT may not use (10 atoms): 13 s on 4 vCPUs (Intel Xeon).", "r²SCAN single point, 16 runs: from 7 s (10 atoms, 5×5×5 k-mesh, spin-polarised, light settings) to 2.0 min (20 atoms, 36 k-points, spin-polarised, light settings) on 4 vCPUs, summing to 6.5 min.", "r²SCAN single point, 2 runs (spin-polarised): 32 s (20 atoms, 294 k-points) and 5.3 min (40 atoms, 64 k-points, light settings) on 16 vCPUs (Intel Xeon).", "r²SCAN relaxation, 3 runs (spin-polarised): from 19 s (10 atoms, 7×7×7 k-mesh, 5 steps) to 2.5 min (20 atoms, 150 k-points, 10 steps) on 16 vCPUs (AMD EPYC), summing to 4.2 min.", "r²SCAN single point with band energies (20 atoms, 294 k-points, bands at 97 k-points, spin-polarised): 71 s on 16 vCPUs (AMD EPYC).", "r²SCAN single point with density of states (20 atoms, 64 k-points, 512-point k-mesh for the density of states, spin-polarised): 19 s on 16 vCPUs (AMD EPYC).", "r²SCAN+SOC single point with density of states (20 atoms, 64 k-points, 512-point k-mesh for the density of states): 5.5 min on 16 vCPUs (Intel Xeon).", "Together these used 5.0 vCPU-hours."]}}